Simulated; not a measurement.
{"material": "amorphous AlNbO₄ on InAs", "family": "amorphous insulators on silicon, germanium and other cubic channels", "design": {"channel": "InAs", "host": "Al", "guest": "Nb", "share": 0.5, "nitrogen": 0}, "what": "one cell of amorphous AlNbO₄", "formula": "Al18Nb18O72", "method": "Quenched from the melt with the learned potential PET-MAD, which also gave the vibrations, and relaxed with its cell in r²SCAN (our DFT code). The gap with vibrations is from one snapshot, so its difference from the gap at rest is noisy. A gap is at Γ. It passes over one filled level for every 20 anions, and up to as many empty ones that are spread over fewer than ten atoms. The number of empty levels that are passed over is 0 in r²SCAN, 0 in HSE06, and in dielectric-dependent PBE0 0 at rest and 1 in the snapshot. So those four gaps may not all end on the same level. With no empty level passed over in each, and the same filled ones, the gaps would be 3.78, 4.88, 6.04 and 5.78 eV. Our DFT code is version 0.2.0, and VASP is version 6.6.1, in our patched build r10. PET-MAD gives forces in two ways, as the gradient of its energy and by a quicker direct prediction, which needn't agree with it. This cell was quenched with the gradient, and the glasses in the method's own check against measurements with the direct forces. The optical permittivity is from r²SCAN in VASP.", "check_against_measurements": {"summary": "This method failed its check, against internal photoemission from one group on 12 channels and photoemission from seven groups on silicon. Between channels, a change in the insulator's conduction edge over the channel's valence edge was 0.68 eV off (root mean square), where 0.5 was allowed and predicting no change gives 0.70. A change of insulator was 0.69 eV off for electrons, against 0.64, and 0.87 for holes, against 0.92. Without silica, both were about twice as far off as predicting no change. Against internal photoemission, the conduction edges of insulators other than silica lay 0.5 eV too low on silicon, on average, and 0.5 eV too high on germanium. Barriers for holes were 0.7 eV too high on average, and Al₂O₃'s and HfO₂'s on silicon 0.9 to 2.3 eV too high. Nine of the alloy channels weren't compared, SiGe among them. The channel's gap, which the barrier for electrons subtracts, is unchecked, as are the density, the permittivity and the bonds.", "properties": {}}, "caveats": ["By our own rule, a cell is partly crystallised if its cations' strongest Bragg peak is over half a perfect crystal's. Glassy ones have 0.15 to 0.4 of it, and some lie between.", "The hybrid's gaps of these glasses can miss those of real films by about 2 eV either way. Silica's is 9.9 eV against a measured 8.9 (Afanas'ev and Stesmans, 2000)."], "quench_ps": 13.8, "partly_crystallised": false, "density_g_cm3": 3.681, "optical_permittivity_zz": 3.434, "gap_ev": {"r2scan": 3.776, "hse06": 4.882, "dielectric_dependent_pbe0": 6.043, "dielectric_dependent_pbe0_with_vibrations": 5.821}, "cations": {"Al": {"anions_around": 4.389, "median_bond_angstrom": 1.778}, "Nb": {"anions_around": 5.5, "median_bond_angstrom": 1.939}}, "largest_force_left_ev_angstrom": 0.048, "structure_from_learned_potential": {"lattice_angstrom": [[11.57, 0.0, 0.0], [0.0, 11.57, 0.0], [0.0, 0.0, 11.57]], "sites_fractional": [["O", 0.0981, 0.5604, 0.6791], ["O", 0.942, 0.8226, 0.2403], ["O", 0.5153, 0.8569, 0.0368], ["O", 0.6982, 0.8906, 0.6271], ["O", 0.5963, 0.1871, 0.5817], ["O", 0.6837, 0.8238, 0.394], ["Nb", 0.0547, 0.5049, 0.8243], ["Nb", 0.8637, 0.8037, 0.0731], ["Nb", 0.7639, 0.766, 0.519], ["O", 0.1483, 0.829, 0.3462], ["Nb", 0.942, 0.3008, 0.0516], ["O", 0.9416, 0.975, 0.0451], ["O", 0.8856, 0.4506, 0.5949], ["Nb", 0.0171, 0.9805, 0.6726], ["Nb", 0.0649, 0.0557, 0.0906], ["O", 0.5934, 0.2935, 0.9042], ["Al", 0.4372, 0.7164, 0.782], ["O", 0.6353, 0.1037, 0.9975], ["O", 0.1646, 0.5748, 0.9431], ["O", 0.4091, 0.3372, 0.5698], ["Al", 0.7066, 0.1916, 0.8894], ["Al", 0.8697, 0.7415, 0.8027], ["Al", 0.7811, 0.5208, 0.0906], ["O", 0.4755, 0.7492, 0.6388], ["O", 0.3587, 0.0646, 0.607], ["O", 0.0725, 0.2047, 0.0148], ["Al", 0.7683, 0.5414, 0.629], ["O", 0.2454, 0.7713, 0.5745], ["O", 0.3623, 0.2526, 0.9888], ["O", 0.1423, 0.6218, 0.2019], ["Al", 0.5093, 0.2062, 0.0095], ["O", 0.2652, 0.0376, 0.3907], ["O", 0.3686, 0.801, 0.8859], ["O", 0.7365, 0.9121, 0.1627], ["Nb", 0.3824, 0.071, 0.2766], ["O", 0.0877, 0.4511, 0.4121], ["Al", 0.3559, 0.3073, 0.1304], ["O", 0.0683, 0.032, 0.2524], ["O", 0.1917, 0.9773, 0.0326], ["Al", 0.3181, 0.2939, 0.8485], ["O", 0.8308, 0.2444, 0.9527], ["O", 0.301, 0.1929, 0.2156], ["O", 0.3121, 0.6274, 0.7624], ["Nb", 0.5908, 0.4752, 0.855], ["Nb", 0.7201, 0.048, 0.6154], ["Al", 0.0687, 0.2355, 0.77], ["Al", 0.2986, 0.0802, 0.7568], ["O", 0.7938, 0.6837, 0.6858], ["O", 0.9642, 0.8473, 0.739], ["O", 0.716, 0.1088, 0.7653], ["Nb", 0.2589, 0.9467, 0.5256], ["O", 0.0076, 0.7469, 0.0293], ["Al", 0.6241, 0.3394, 0.2428], ["Nb", 0.9914, 0.3653, 0.5104], ["O", 0.4225, 0.444, 0.8866], ["O", 0.6755, 0.0515, 0.4492], ["O", 0.7409, 0.6104, 0.4946], ["O", 0.8782, 0.0469, 0.5904], ["O", 0.0668, 0.3714, 0.1895], ["O", 0.696, 0.5083, 0.9651], ["O", 0.9983, 0.3543, 0.8404], ["O", 0.9168, 0.4603, 0.0475], ["Nb", 0.4087, 0.7096, 0.4984], ["Al", 0.2972, 0.5247, 0.8718], ["O", 0.5126, 0.2916, 0.1455], ["O", 0.8047, 0.8074, 0.9229], ["O", 0.3147, 0.568, 0.535], ["O", 0.5112, 0.5878, 0.4557], ["O", 0.9087, 0.8187, 0.4754], ["O", 0.7979, 0.6684, 0.1213], ["O", 0.5445, 0.6289, 0.8369], ["Al", 0.8478, 0.1759, 0.3112], ["Nb", 0.4261, 0.4413, 0.4523], ["O", 0.3075, 0.413, 0.3531], ["O", 0.7213, 0.4348, 0.1936], ["O", 0.1886, 0.9775, 0.6949], ["O", 0.3424, 0.911, 0.2055], ["O", 0.0848, 0.9658, 0.5098], ["O", 0.4611, 0.1489, 0.3907], ["O", 0.4444, 0.0657, 0.0903], ["Nb", 0.169, 0.4641, 0.254], ["O", 0.2177, 0.4087, 0.819], ["O", 0.2847, 0.4373, 0.1387], ["Al", 0.7033, 0.9583, 0.3251], ["O", 0.36, 0.0148, 0.8798], ["Nb", 0.5975, 0.9744, 0.0973], ["O", 0.9392, 0.6099, 0.8458], ["O", 0.9032, 0.204, 0.1743], ["O", 0.2543, 0.761, 0.0754], ["O", 0.0677, 0.2809, 0.6223], ["O", 0.3528, 0.6787, 0.323], ["Nb", 0.2597, 0.7756, 0.2454], ["Al", 0.2235, 0.6327, 0.6379], ["Nb", 0.3494, 0.9125, 0.9988], ["Al", 0.1323, 0.6722, 0.055], ["O", 0.8532, 0.0213, 0.3313], ["Al", 0.6028, 0.1901, 0.4251], ["O", 0.5634, 0.9989, 0.2583], ["O", 0.4097, 0.2054, 0.7622], ["O", 0.6994, 0.2166, 0.3044], ["O", 0.3899, 0.8688, 0.4504], ["O", 0.9988, 0.0992, 0.7751], ["O", 0.5537, 0.3552, 0.3821], ["Al", 0.4487, 0.1977, 0.6181], ["O", 0.9139, 0.2586, 0.4198], ["Nb", 0.9925, 0.9152, 0.3508], ["O", 0.6689, 0.4634, 0.7131], ["O", 0.2053, 0.1895, 0.8084]]}, "structure_after_r2scan": {"lattice_angstrom": [[11.297, -0.113, 0.303], [-0.113, 11.429, -0.143], [0.303, -0.143, 11.576]], "sites_fractional": [["O", 0.094, 0.5636, 0.6986], ["O", 0.9456, 0.8149, 0.2405], ["O", 0.5155, 0.855, 0.0293], ["O", 0.6854, 0.897, 0.6327], ["O", 0.6002, 0.2028, 0.5806], ["O", 0.6626, 0.8163, 0.4006], ["Nb", 0.0206, 0.5115, 0.8412], ["Nb", 0.8635, 0.8018, 0.0788], ["Nb", 0.7439, 0.7624, 0.5239], ["O", 0.1471, 0.8224, 0.3574], ["Nb", 0.9389, 0.3077, 0.0703], ["O", 0.9495, 0.9754, 0.0532], ["O", 0.8945, 0.4546, 0.5907], ["Nb", 0.0096, 0.9928, 0.6782], ["Nb", 0.066, 0.0679, 0.1013], ["O", 0.5944, 0.2917, 0.9111], ["Al", 0.4384, 0.7087, 0.7725], ["O", 0.6479, 0.1039, 0.0026], ["O", 0.1595, 0.5752, 0.9359], ["O", 0.4037, 0.3413, 0.5565], ["Al", 0.7153, 0.1967, 0.893], ["Al", 0.8445, 0.7541, 0.8061], ["Al", 0.794, 0.518, 0.0733], ["O", 0.4863, 0.7367, 0.6271], ["O", 0.3639, 0.0653, 0.6056], ["O", 0.0726, 0.2232, 0.0216], ["Al", 0.771, 0.5416, 0.6332], ["O", 0.2487, 0.7668, 0.5746], ["O", 0.3662, 0.2543, 0.0071], ["O", 0.136, 0.6293, 0.197], ["Al", 0.5115, 0.2034, 0.02], ["O", 0.2644, 0.0374, 0.3985], ["O", 0.3628, 0.8004, 0.8723], ["O", 0.7344, 0.9042, 0.1717], ["Nb", 0.3824, 0.0736, 0.2788], ["O", 0.1111, 0.4509, 0.4161], ["Al", 0.3584, 0.3175, 0.1544], ["O", 0.0728, 0.0256, 0.2587], ["O", 0.1995, 0.9912, 0.0364], ["Al", 0.3198, 0.2865, 0.8678], ["O", 0.8364, 0.2485, 0.9655], ["O", 0.2948, 0.1892, 0.2201], ["O", 0.317, 0.6119, 0.7476], ["Nb", 0.5846, 0.4707, 0.86], ["Nb", 0.7137, 0.0547, 0.6157], ["Al", 0.0921, 0.2593, 0.7721], ["Al", 0.3035, 0.0775, 0.7585], ["O", 0.7728, 0.6913, 0.6882], ["O", 0.9429, 0.8637, 0.749], ["O", 0.7164, 0.117, 0.7656], ["Nb", 0.2573, 0.9445, 0.5297], ["O", 0.0079, 0.7472, 0.0183], ["Al", 0.6485, 0.3311, 0.2374], ["Nb", 0.0074, 0.3624, 0.5148], ["O", 0.4082, 0.4337, 0.8773], ["O", 0.6644, 0.0488, 0.452], ["O", 0.7353, 0.602, 0.5002], ["O", 0.8753, 0.051, 0.5867], ["O", 0.0361, 0.3954, 0.2032], ["O", 0.6819, 0.5084, 0.9763], ["O", 0.9739, 0.3616, 0.8095], ["O", 0.9379, 0.4726, 0.0162], ["Nb", 0.4132, 0.7104, 0.4875], ["Al", 0.2807, 0.5115, 0.8538], ["O", 0.5227, 0.2948, 0.1537], ["O", 0.7875, 0.8159, 0.939], ["O", 0.3131, 0.5627, 0.5195], ["O", 0.5148, 0.5882, 0.4302], ["O", 0.8944, 0.8146, 0.4773], ["O", 0.7991, 0.6608, 0.1267], ["O", 0.5393, 0.6241, 0.8381], ["Al", 0.8607, 0.1646, 0.3209], ["Nb", 0.4298, 0.44, 0.4347], ["O", 0.3344, 0.4046, 0.3104], ["O", 0.7702, 0.3979, 0.165], ["O", 0.1864, 0.9761, 0.6974], ["O", 0.3424, 0.9125, 0.2104], ["O", 0.0815, 0.9633, 0.5168], ["O", 0.4616, 0.1611, 0.3887], ["O", 0.4508, 0.0637, 0.0916], ["Nb", 0.1633, 0.4732, 0.2498], ["O", 0.1983, 0.3848, 0.8228], ["O", 0.2614, 0.4307, 0.1218], ["Al", 0.6932, 0.9503, 0.3298], ["O", 0.3771, 0.0169, 0.8739], ["Nb", 0.6045, 0.9702, 0.0939], ["O", 0.9004, 0.6155, 0.8415], ["O", 0.9238, 0.1856, 0.1833], ["O", 0.2551, 0.7675, 0.0717], ["O", 0.0945, 0.2847, 0.6166], ["O", 0.349, 0.6736, 0.3132], ["Nb", 0.2582, 0.7744, 0.2439], ["Al", 0.2208, 0.6254, 0.6336], ["Nb", 0.3524, 0.9139, 0.991], ["Al", 0.1332, 0.6754, 0.0487], ["O", 0.8509, 0.0105, 0.3393], ["Al", 0.607, 0.1934, 0.4254], ["O", 0.5615, 0.9999, 0.256], ["O", 0.4103, 0.212, 0.7605], ["O", 0.7135, 0.2107, 0.3055], ["O", 0.3962, 0.8695, 0.4468], ["O", 0.9999, 0.1227, 0.7688], ["O", 0.5747, 0.3634, 0.3767], ["Al", 0.4466, 0.2082, 0.6148], ["O", 0.9289, 0.2514, 0.4259], ["Nb", 0.9906, 0.9073, 0.357], ["O", 0.6746, 0.4552, 0.7218], ["O", 0.2058, 0.176, 0.8277]]}, "run_times": ["r²SCAN and HSE06 on the channel's crystal in our DFT code (8 atoms): 52 s on 16 vCPUs (AMD EPYC).", "melt and quench of the insulator on the channel with PET-MAD, 10 runs (262 atoms): 832 to 2,066 s each on 16 vCPUs (AMD EPYC).", "r²SCAN relaxation of the stack in our DFT code, 10 runs (262 atoms): 267 to 650 s each on 16 vCPUs (AMD EPYC, Intel Xeon).", "melt, quench and vibrations of the glass with PET-MAD, on its energy's gradient, 6 runs (108 atoms): 4,153 to 4,322 s each on 4 vCPUs (AMD EPYC).", "r²SCAN relaxation of the glass in our DFT code, 6 runs (108 atoms): 162 to 330 s each on 16 vCPUs (AMD EPYC, Intel Xeon).", "levels of the glass in our DFT code, once with HSE06 and twice with dielectric-dependent PBE0, 6 runs (108 atoms): 221 to 320 s each on 16 vCPUs (AMD EPYC, Intel Xeon)."]}